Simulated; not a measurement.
{"subject": "A step of wet etching: the Si–N bond of Si(OH)–NH at a corner of the cage Si₄(NH)₆, whose other corners bear H, attacked in water by HF, with 3 further water molecules", "context": "The cluster is a free molecule that stands for one site of silicon nitride, with no lattice to hold it. The etchant is met in dilute HF. Clusters and etchants are crossed systematically, so this needn't be a workable etch, and one step's rate isn't a film's etch rate.", "cluster_smiles": "O[Si:1]12N[SiH]3N[SiH](N[SiH](N3)[NH:2]1)N2", "etchant_smiles": "[FH:3]", "numbered_atoms": "1 is the centre, 2 leaves it, and 3 or an atom like it attacks. Protons on N, O, S and halogens are free to move, so the names are of the starting forms.", "total_charge": 0, "method": {"search": "A learned potential (OrbMol-v2), with a correction for the solvent that we fitted to DFT, searched at random for the complexes, intermediates and saddles, with protons passing directly or by way of the other molecules. It kept only paths on which the named etchant breaks the named bond, though a water may bind the centre too, and which leave the cluster's other bonds whole. So an attack by another of the molecules, on another bond or on a capping group may be faster. Most of that search ran on a quicker network that we taught to copy the potential, which then refined the lowest. All structures are closed shells, so no path by way of radicals, or of the solid's own electrons and holes, was searched.", "structures_and_vibrations": "B3LYP-D4 in PySCF, in a C-PCM continuum of water with SMD's radii (but at least 2 Å for metals), then converged the lowest candidates, followed each saddle downhill to both its ends by relaxations in short steps, and gave the vibrations, by differences of its forces. Its basis is def2-SVP on H to F, and def2-TZVP on heavier atoms without the main groups' f functions, with diffuse functions on N, chalcogens and halogens. Every structure, vibration and energy here is from DFT or beyond. ", "energies": "Final energies are single points by PySCF, in the def2-TZVPD basis with density fitting, in SMD's continuum of water at 25 °C, with SMD18's radii for Br and I and at least 2 Å for each metal. Elements past Kr have def2's scalar-relativistic core potentials, and there is no other relativity, no spin–orbit coupling and no counterpoise correction. The second continuum is C-PCM, with 1.2 times the van der Waals radii (1.32 Å for H, and at least 2.4 Å for metals) and no surface tensions. The values in a vacuum are on the same structures. There most ions with two or more negative charges don't bind their last electrons, which only the basis holds in. CCSD(T) is a composite estimate of its basis limit in a vacuum, with ωB97M-V's solvation energy added: Hartree–Fock in quadruple zeta, MP2's correlation extrapolated from triple and quadruple zeta (both by PySCF), and Psi4's DLPNO-CCSD(T) less its local MP2 in triple zeta, with its normal cut-offs, but for a tight one on pairs and looser ones on triples. The bases are jun-cc-pV(n+d)Z for H, B to F and Al to Cl, cc-pwCVnZ for the d block, and aug-cc-pwCVnZ less its highest diffuse shell for the heavier p block, with core potentials from Cu on. The d block's outer cores and the heavier p block's d shells are correlated, and other cores are frozen. On 14 small reactions of ours, the local approximation was 0.014 eV (0.6% of their mean size) from canonical CCSD(T) on average, and at most 0.04 eV (3%), and bound every complex a little too weakly.", "charges_and_bond_orders": "Charges, Wiberg's bond orders (both in intrinsic atomic orbitals) and frontier levels are ωB97M-V's in SMD. Atoms are numbered by their lines in that point's own structure, and angles are in degrees.", "free_energies": "A free energy adds to each method's energy the zero-point and thermal terms of a rigid rotor and harmonic oscillator, with Grimme's free-rotor entropy for soft modes, at 1 mol/L. Each state is the lowest arrangement that was found for it, with no symmetry number or entropy of conformers, so values are for one bond. Changes of conformer and of hydrogen bonds, the moves of protons away from an intermediate's centre or within the reactants' and products' complexes, and a metal's uptake of water are all taken to be fast.", "barriers_and_rates": "The barrier is the largest rise in free energy along the path, from the separate reactants, their complex, or any intermediate that is reached before that rise's top. B3LYP-D4, with estimated thermal terms, judges which minima off the path are so reached. But where such a minimum seemed deep enough to raise the barrier, and its way in lay within about 30 kJ/mol of that top, ωB97M-V at 25 °C settles it for all methods. Every method's barrier is along the path that is lowest by ωB97M-V, which needn't be its own lowest. Rates are Eyring's, with no tunnelling or recrossing. The continuum is that of pure water at 25 °C at every temperature, which is a rough stand-in for a hot or concentrated bath, and its own entropy is counted in the energy. Bringing molecules together costs a gas's entropy here, so a barrier from the separate reactants probably grows too fast with temperature, by roughly 15 kJ/mol in 100 K, and these rates give no reliable activation energy."}, "known_errors": "These calculations missed their check against measurements, in every method. On 31 measured rates of molecules in water, ωB97M-V's barriers are 13 kJ/mol (17%) off on average, which is over a hundredfold in rate. It orders 49 of 53 clearly different pairs of molecules' rates rightly, but its differences are about as far off as the measured ones are large. Against 19 etch rates of Si, Ge and their compounds, each taken as one site's barrier, it's 27 kJ/mol (30%) off, and orders only 16 of 21 clear pairs rightly, so it doesn't predict selectivities. Its 22 activation energies are 30 kJ/mol (51%) too low on average. No molecule tested an oxidation, fluoride's attack on Si, or any bond of Si or Ge but Si–O, and nothing tested HfO₂, ZrO₂, a low-k film or any III–V compound but AlN. For Si–N bonds, ωB97M-V's barriers are 38 kJ/mol (40%) too low on average against six etch rates of silicon nitride, and they wrongly make it faster than silica in dilute HF. In our own tests, three new searches in place of the one, with an earlier and less thorough way of following them up, moved 102 barriers by 4 kJ/mol (6%) on average, 13 of them by over 10, and by at most 26. Converging and vibrating the structures again in a triple-zeta basis on every atom moved 21 smaller cases' barriers by 1.2 kJ/mol (1.4%) on average, and by at most 4. The forces leave out the grid's response. Adding it, on a finer grid, moved 34 structures' free energies by 0.3 kJ/mol on average (0.4% of a typical barrier), and by at most 3.", "separate_reactants": {"about": "The zero of every level is the cluster alone at 1 mol/L, and the etchant together with its waters at 1 mol/L, each in the continuum.", "cluster": {"centre": "Si2", "centre's_charge": 1.79, "centre's_neighbours": [{"atoms": "Si2–N10", "group": "NH(Si), which leaves", "length_ang": 1.742, "bond_order": 0.73, "charge": -1.21, "hydrogen_bonds_accepted": 0}, {"atoms": "Si2–O1", "group": "OH", "length_ang": 1.64, "bond_order": 0.78, "charge": -0.89, "hydrogen_bonds_accepted": 0, "angle_from_the_leaving_atom": 107}, {"atoms": "Si2–N3", "group": "NH(Si)", "length_ang": 1.741, "bond_order": 0.74, "charge": -1.21, "hydrogen_bonds_accepted": 0, "angle_from_the_leaving_atom": 109}, {"atoms": "Si2–N11", "group": "NH(Si)", "length_ang": 1.732, "bond_order": 0.76, "charge": -1.21, "hydrogen_bonds_accepted": 0, "angle_from_the_leaving_atom": 107}], "highest_filled_eV": -9.28, "lowest_empty_eV": 0.709}, "etchant_with_its_waters": {"molecules": "HF + 3 H₂O", "highest_filled_eV": -11.694}}, "mechanism": "associative: the centre takes a new group, and the bond breaks afterwards", "lowest_path_found": [{"point": "the reactants' complex", "molecules": "Si₄H₁₁N₆O⁺ + F⁻ + 3 H₂O", "free_energy_at_25_C_kJ_per_mol": {"ωB97M-V": -3.2, "PBE0-D3(BJ)": -11.6, "r²SCAN-D4": -12.8, "LC-ωPBE-D3(BJ)": -8.3, "ωB97M-V in C-PCM": 3.0}, "energy_without_thermal_terms_by_ωB97M-V_kJ_per_mol": -71.8, "centre": "Si2", "centre's_charge": 1.81, "centre's_neighbours": [{"atoms": "Si2–N10", "group": "NH(Si), which leaves", "length_ang": 1.704, "bond_order": 0.8, "charge": -1.21, "hydrogen_bonds_accepted": 0}, {"atoms": "Si2–O1", "group": "OH", "length_ang": 1.604, "bond_order": 0.88, "charge": -0.93, "hydrogen_bonds_accepted": 0, "angle_from_the_leaving_atom": 117}, {"atoms": "Si2–N3", "group": "NH₂(Si)", "length_ang": 1.882, "bond_order": 0.49, "charge": -0.97, "hydrogen_bonds_accepted": 0, "angle_from_the_leaving_atom": 104}, {"atoms": "Si2–N11", "group": "NH(Si)", "length_ang": 1.708, "bond_order": 0.82, "charge": -1.19, "hydrogen_bonds_accepted": 0, "angle_from_the_leaving_atom": 110}]}, {"point": "saddle 1", "what": "Between the two ends of its descents, Si2–F12 forms.", "unstable_mode_per_cm": "106i", "that_mode_mostly_changes": ["Si2–F12"], "free_energy_at_25_C_kJ_per_mol": {"ωB97M-V": 11.7, "PBE0-D3(BJ)": 13.7, "r²SCAN-D4": 7.0, "LC-ωPBE-D3(BJ)": 8.9, "ωB97M-V in C-PCM": 23.0}, "energy_without_thermal_terms_by_ωB97M-V_kJ_per_mol": -53.6, "centre": "Si2", "centre's_charge": 1.78, "centre's_neighbours": [{"atoms": "Si2–N10", "group": "NH₂(Si), which leaves", "length_ang": 1.89, "bond_order": 0.53, "charge": -0.95, "hydrogen_bonds_accepted": 0}, {"atoms": "Si2–O1", "group": "OH", "length_ang": 1.617, "bond_order": 0.84, "charge": -0.9, "hydrogen_bonds_accepted": 0, "angle_from_the_leaving_atom": 98}, {"atoms": "Si2–N3", "group": "NH(Si)", "length_ang": 1.72, "bond_order": 0.77, "charge": -1.2, "hydrogen_bonds_accepted": 0, "angle_from_the_leaving_atom": 98}, {"atoms": "Si2–N11", "group": "NH(Si)", "length_ang": 1.724, "bond_order": 0.77, "charge": -1.2, "hydrogen_bonds_accepted": 0, "angle_from_the_leaving_atom": 99}, {"atoms": "Si2–F12", "group": "F", "length_ang": 2.507, "bond_order": 0.13, "charge": -0.66, "hydrogen_bonds_accepted": 3, "angle_from_the_leaving_atom": 178}]}, {"point": "intermediate 1", "what": "an adduct", "molecules": "Si₄H₁₁N₆OF + 3 H₂O", "free_energy_at_25_C_kJ_per_mol": {"ωB97M-V": -46.3, "PBE0-D3(BJ)": -44.7, "r²SCAN-D4": -47.4, "LC-ωPBE-D3(BJ)": -53.4, "ωB97M-V in C-PCM": -27.9}, "energy_without_thermal_terms_by_ωB97M-V_kJ_per_mol": -109.7, "note": "It's the same molecule as intermediate 2, but for its conformer and any protons away from the centre, with a like group named as the one that leaves. So no saddle need be crossed between them.", "centre": "Si2", "centre's_charge": 1.8, "centre's_neighbours": [{"atoms": "Si2–N10", "group": "NH₂(Si), which leaves", "length_ang": 2.085, "bond_order": 0.37, "charge": -0.95, "hydrogen_bonds_accepted": 0}, {"atoms": "Si2–O1", "group": "OH", "length_ang": 1.664, "bond_order": 0.75, "charge": -0.9, "hydrogen_bonds_accepted": 0, "angle_from_the_leaving_atom": 83}, {"atoms": "Si2–N3", "group": "NH(Si)", "length_ang": 1.76, "bond_order": 0.71, "charge": -1.18, "hydrogen_bonds_accepted": 1, "angle_from_the_leaving_atom": 89}, {"atoms": "Si2–N11", "group": "NH(Si)", "length_ang": 1.759, "bond_order": 0.71, "charge": -1.18, "hydrogen_bonds_accepted": 1, "angle_from_the_leaving_atom": 89}, {"atoms": "Si2–F12", "group": "F", "length_ang": 1.722, "bond_order": 0.5, "charge": -0.63, "hydrogen_bonds_accepted": 1, "angle_from_the_leaving_atom": 175}]}, {"point": "saddle 2", "what": "Between the two ends of its descents, Si2–N10 breaks.", "unstable_mode_per_cm": "152i", "that_mode_mostly_changes": ["Si2–N10"], "free_energy_at_25_C_kJ_per_mol": {"ωB97M-V": -44.1, "PBE0-D3(BJ)": -40.2, "r²SCAN-D4": -44.8, "LC-ωPBE-D3(BJ)": -43.8, "ωB97M-V in C-PCM": -32.7}, "energy_without_thermal_terms_by_ωB97M-V_kJ_per_mol": -100.4, "centre": "Si2", "centre's_charge": 1.85, "centre's_neighbours": [{"atoms": "Si2–N10", "group": "NH₂(Si), which leaves", "length_ang": 2.494, "bond_order": 0.18, "charge": -0.99, "hydrogen_bonds_accepted": 0}, {"atoms": "Si2–O1", "group": "OH", "length_ang": 1.652, "bond_order": 0.76, "charge": -0.9, "hydrogen_bonds_accepted": 0, "angle_from_the_leaving_atom": 76}, {"atoms": "Si2–N3", "group": "NH(Si)", "length_ang": 1.738, "bond_order": 0.74, "charge": -1.18, "hydrogen_bonds_accepted": 1, "angle_from_the_leaving_atom": 84}, {"atoms": "Si2–N11", "group": "NH(Si)", "length_ang": 1.72, "bond_order": 0.77, "charge": -1.2, "hydrogen_bonds_accepted": 0, "angle_from_the_leaving_atom": 85}, {"atoms": "Si2–F12", "group": "F", "length_ang": 1.675, "bond_order": 0.55, "charge": -0.6, "hydrogen_bonds_accepted": 1, "angle_from_the_leaving_atom": 172}]}, {"point": "the products' complex", "molecules": "Si₄H₁₁N₆OF + 3 H₂O", "free_energy_at_25_C_kJ_per_mol": {"ωB97M-V": -109.6, "PBE0-D3(BJ)": -110.6, "r²SCAN-D4": -119.2, "LC-ωPBE-D3(BJ)": -106.2, "ωB97M-V in C-PCM": -109.3}, "energy_without_thermal_terms_by_ωB97M-V_kJ_per_mol": -165.0, "centre": "Si2", "centre's_charge": 1.9, "centre's_neighbours": [{"atoms": "Si2–N10", "group": "NH₂(Si), which leaves", "length_ang": 5.053, "bond_order": 0, "charge": -1.02, "hydrogen_bonds_accepted": 1}, {"atoms": "Si2–O1", "group": "OH", "length_ang": 1.624, "bond_order": 0.8, "charge": -0.94, "hydrogen_bonds_accepted": 0}, {"atoms": "Si2–N3", "group": "NH(Si)", "length_ang": 1.704, "bond_order": 0.8, "charge": -1.21, "hydrogen_bonds_accepted": 0}, {"atoms": "Si2–N11", "group": "NH(Si)", "length_ang": 1.724, "bond_order": 0.75, "charge": -1.2, "hydrogen_bonds_accepted": 1}, {"atoms": "Si2–F12", "group": "F", "length_ang": 1.626, "bond_order": 0.6, "charge": -0.59, "hydrogen_bonds_accepted": 0}]}], "barrier": {"at_25_C_kJ_per_mol": {"ωB97M-V": 15.0, "PBE0-D3(BJ)": 25.3, "r²SCAN-D4": 19.8, "LC-ωPBE-D3(BJ)": 17.2, "ωB97M-V in C-PCM": 23.0}, "range_over_the_methods_kJ_per_mol": 10.3, "that_range_as_percent_of_ωB97M-V's_barrier": 69, "by_ωB97M-V_it_runs": "from the reactants' complex to saddle 1", "its_parts_by_ωB97M-V_kJ_per_mol": {"energy_in_a_vacuum": 48.1, "the_continuum": -29.9, "zero_point_energy": -1.5, "thermal_enthalpy": 1.0, "minus_T_times_entropy": -2.7}, "the_same_rise_by_the_structures'_B3LYP-D4_kJ_per_mol": 27.6}, "rates": [{"celsius": 25, "barrier_by_ωB97M-V_kJ_per_mol": 15.0, "log10_of_the_rate_per_second_with_1_mol_per_L_of_etchant": {"ωB97M-V": 10.2, "PBE0-D3(BJ)": 8.4, "r²SCAN-D4": 9.3, "LC-ωPBE-D3(BJ)": 9.8, "ωB97M-V in C-PCM": 8.8}, "log10_of_the_dilute_rate_constant_from_the_separate_reactants_by_ωB97M-V_L_per_mol_s": "so high that the reactants' meeting would limit it"}, {"celsius": 80, "barrier_by_ωB97M-V_kJ_per_mol": 21.7, "log10_of_the_rate_per_second_with_1_mol_per_L_of_etchant": {"ωB97M-V": 9.7, "PBE0-D3(BJ)": 9.2, "r²SCAN-D4": 10.0, "LC-ωPBE-D3(BJ)": 10.1, "ωB97M-V in C-PCM": 8.0}}], "another_path": {"mechanism": "associative: the centre takes a new group, and the bond breaks afterwards", "points": ["the reactants' complex", {"point": "saddle 3", "what": "Between the two ends of its descents, Si2–F12 forms.", "unstable_mode_per_cm": "90i", "that_mode_mostly_changes": ["Si2–F12"], "free_energy_at_25_C_kJ_per_mol": {"ωB97M-V": 16.8, "PBE0-D3(BJ)": 17.5, "r²SCAN-D4": 14.4, "LC-ωPBE-D3(BJ)": 10.5, "ωB97M-V in C-PCM": 32.5}, "energy_without_thermal_terms_by_ωB97M-V_kJ_per_mol": -41.6, "centre": "Si2", "centre's_charge": 1.79, "centre's_neighbours": [{"atoms": "Si2–N10", "group": "NH(Si), which leaves", "length_ang": 1.731, "bond_order": 0.74, "charge": -1.19, "hydrogen_bonds_accepted": 1}, {"atoms": "Si2–O1", "group": "OH", "length_ang": 1.623, "bond_order": 0.82, "charge": -0.9, "hydrogen_bonds_accepted": 0, "angle_from_the_leaving_atom": 116}, {"atoms": "Si2–N3", "group": "NH(Si)", "length_ang": 1.709, "bond_order": 0.79, "charge": -1.2, "hydrogen_bonds_accepted": 0, "angle_from_the_leaving_atom": 114}, {"atoms": "Si2–N11", "group": "NH₂(Si)", "length_ang": 1.855, "bond_order": 0.57, "charge": -0.95, "hydrogen_bonds_accepted": 0, "angle_from_the_leaving_atom": 100}, {"atoms": "Si2–F12", "group": "F", "length_ang": 2.672, "bond_order": 0.08, "charge": -0.71, "hydrogen_bonds_accepted": 3, "angle_from_the_leaving_atom": 81}]}, {"point": "intermediate 2", "what": "an adduct", "molecules": "Si₄H₁₁N₆OF + 3 H₂O", "free_energy_at_25_C_kJ_per_mol": {"ωB97M-V": -42.8, "PBE0-D3(BJ)": -39.6, "r²SCAN-D4": -43.8, "LC-ωPBE-D3(BJ)": -45.7, "ωB97M-V in C-PCM": -29.9}, "energy_without_thermal_terms_by_ωB97M-V_kJ_per_mol": -112.6, "note": "It's the same molecule as intermediate 1, but for its conformer and any protons away from the centre, with a like group named as the one that leaves. So no saddle need be crossed between them.", "centre": "Si2", "centre's_charge": 1.8, "centre's_neighbours": [{"atoms": "Si2–N10", "group": "NH(Si), which leaves", "length_ang": 1.744, "bond_order": 0.74, "charge": -1.2, "hydrogen_bonds_accepted": 0}, {"atoms": "Si2–O1", "group": "OH", "length_ang": 1.677, "bond_order": 0.72, "charge": -0.86, "hydrogen_bonds_accepted": 1, "angle_from_the_leaving_atom": 122}, {"atoms": "Si2–N3", "group": "NH₂(Si)", "length_ang": 2.089, "bond_order": 0.37, "charge": -0.95, "hydrogen_bonds_accepted": 0, "angle_from_the_leaving_atom": 90}, {"atoms": "Si2–N11", "group": "NH(Si)", "length_ang": 1.76, "bond_order": 0.71, "charge": -1.18, "hydrogen_bonds_accepted": 1, "angle_from_the_leaving_atom": 115}, {"atoms": "Si2–F12", "group": "F", "length_ang": 1.722, "bond_order": 0.5, "charge": -0.63, "hydrogen_bonds_accepted": 1, "angle_from_the_leaving_atom": 94}]}, "intermediate 1", "saddle 2", "the products' complex"], "barrier_at_25_C_kJ_per_mol": {"ωB97M-V": 20.1, "PBE0-D3(BJ)": 29.1, "r²SCAN-D4": 27.2, "LC-ωPBE-D3(BJ)": 18.8, "ωB97M-V in C-PCM": 32.5}}, "net_reaction": {"about": "That bond's reaction with the neutral reagent, between separate molecules in the continuum with no explicit water, each at 1 mol/L but for water, which is pure. Against eight measured equilibria, ωB97M-V's net reactions are 28 kJ/mol (109%) too favourable for the four in which HF replaces a borate's OH, and 6 (47%) off on average for the rest. Against the NBS tables (Wagman et al., J. Phys. Chem. Ref. Data 11, Suppl. 2, 1982), ωB97M-V in SMD hydrates a lone HF 14 kJ/mol (43%) too weakly, and a water 4 kJ/mol (16%) too strongly, which by itself makes the side with HF too high.", "smiles": "F + O[Si]12N[SiH]3N[SiH](N[SiH](N3)N1)N2 >> N[SiH]1N[SiH]2N[SiH](N1)N[Si](O)(F)N2", "free_energy_at_25_C_kJ_per_mol": {"ωB97M-V": -123.2, "PBE0-D3(BJ)": -125.0, "r²SCAN-D4": -135.8, "LC-ωPBE-D3(BJ)": -120.7, "CCSD(T)": -124.2, "ωB97M-V in C-PCM": -122.8}, "energy_without_thermal_terms_by_ωB97M-V_kJ_per_mol": -162.6}, "other_saddles_or_held_points": {"about": "These are the structures' own B3LYP-D4 energies, with no thermal terms, above the reactants' complex. None is on the paths above.", "list": [{"between": ["the reactants' complex", "the products' complex"], "is_a_saddle": true, "energy_kJ_per_mol": 38.1, "changing_bonds_ang": ["Si–N 1.92", "Si–F 2.44"]}]}, "starts_in_the_search": 10162, "series": ["SiR with three bridges to the cage Si₄(NH)₆, in which what changes is the group R on the centre", "Si(OH)–NH at a corner of the cage Si₄(NH)₆, whose other corners bear H with each etchant"], "structures_ang": {"the separate cluster": ["O -0.471 0.490 3.130", "Si -0.178 0.280 1.530", "N -0.649 1.654 0.571", "Si -0.497 1.411 -1.148", "N 1.178 1.017 -1.428", "Si 1.766 -0.372 -0.566", "N 0.740 -1.706 -1.033", "Si -0.952 -1.467 -0.688", "N -1.400 -0.021 -1.558", "N -1.098 -1.107 1.015", "N 1.479 -0.026 1.129", "H -0.123 1.284 3.564", "H -1.540 2.064 0.862", "H -0.935 2.589 -1.921", "H 1.811 1.819 -1.364", "H 3.190 -0.665 -0.810", "H 1.114 -2.621 -0.771", "H -1.772 -2.630 -1.077", "H -1.519 -0.163 -2.565", "H -2.061 -1.134 1.363", "H 1.919 -0.696 1.766"], "the reactants' complex": ["O 1.591 -0.429 2.253", "Si 1.293 -0.463 0.678", "N 0.765 1.279 0.198", "Si 0.338 1.463 -1.570", "N 1.805 1.014 -2.345", "Si 2.369 -0.614 -2.059", "N 1.031 -1.670 -2.398", "Si -0.439 -1.384 -1.517", "N -0.916 0.287 -1.786", "N -0.010 -1.435 0.164", "N 2.644 -0.721 -0.335", "F -0.416 0.106 3.588", "O -1.241 2.099 2.017", "O -2.184 -1.280 2.253", "O -2.990 0.617 0.377", "H 0.788 -0.214 2.871", "H 1.547 1.915 0.410", "H -0.098 2.833 -1.864", "H 1.956 1.400 -3.279", "H 3.576 -0.926 -2.839", "H 1.282 -2.661 -2.469", "H -1.520 -2.316 -1.869", "H -1.485 0.451 -2.622", "H -0.787 -1.507 0.834", "H 3.514 -0.296 -0.004", "H -0.992 1.412 2.685", "H -0.018 1.606 0.823", "H -1.973 1.691 1.502", "H -1.561 -0.796 2.861", "H -2.729 -1.849 2.816", "H -2.345 0.524 -0.356", "H -2.796 -0.134 0.983"], "saddle 1": ["O 2.168 -0.463 -1.203", "Si 0.865 -0.374 -0.249", "N -0.704 -0.525 -0.938", "Si -2.031 -0.797 0.146", "N -1.869 0.339 1.468", "Si -0.361 0.313 2.355", "N -0.196 -1.324 2.936", "Si -0.325 -2.554 1.756", "N -1.773 -2.367 0.868", "N 0.993 -2.094 0.522", "N 0.913 0.560 1.199", "F 0.742 1.939 -1.209", "O -0.634 1.566 -3.413", "O 3.101 1.872 -2.190", "O -1.445 2.894 0.009", "H 2.563 0.343 -1.627", "H -0.894 0.096 -1.729", "H -3.331 -0.699 -0.534", "H -2.694 0.365 2.076", "H -0.326 1.301 3.443", "H 0.498 -1.482 3.670", "H -0.035 -3.914 2.223", "H -2.049 -3.175 0.304", "H 1.922 -2.171 0.959", "H 1.106 1.544 0.996", "H 1.002 -2.778 -0.247", "H -0.061 1.059 -4.007", "H -0.070 1.757 -2.621", "H 3.079 1.949 -3.156", "H 2.187 2.123 -1.882", "H -0.628 2.593 -0.454", "H -1.712 2.106 0.528"], "intermediate 1": ["O -1.452 0.379 2.401", "Si -0.590 -0.379 1.197", "N -1.368 -0.975 -0.265", "Si -0.529 -0.889 -1.790", "N 1.138 -1.318 -1.472", "Si 2.019 -0.311 -0.343", "N 1.879 1.314 -0.940", "Si 0.269 1.851 -1.209", "N -0.510 0.773 -2.295", "N -0.556 1.535 0.371", "N 1.169 -0.399 1.176", "F -0.693 -1.903 1.994", "O 0.749 -3.758 0.178", "O -3.774 0.556 -0.664", "O 2.091 1.865 2.694", "H -1.730 -0.214 3.114", "H -1.751 -1.910 -0.101", "H -1.150 -1.772 -2.789", "H 1.668 -1.517 -2.327", "H 3.419 -0.736 -0.194", "H 2.529 2.005 -0.561", "H 0.160 3.269 -1.582", "H -1.353 1.125 -2.755", "H -0.156 2.117 1.116", "H 1.516 -1.170 1.753", "H 0.244 -3.339 0.897", "H 0.932 -3.016 -0.440", "H -1.546 1.800 0.327", "H -2.953 0.023 -0.527", "H -3.486 1.300 -1.212", "H 1.777 1.088 2.169", "H 2.038 2.608 2.075"], "saddle 2": ["O 2.867 0.141 -0.972", "Si 1.319 0.585 -0.603", "N -0.013 -0.340 -1.229", "Si -1.351 -0.856 -0.231", "N -1.663 0.433 0.913", "Si -0.317 0.888 1.947", "N 0.062 -0.567 2.811", "Si 0.407 -1.955 1.841", "N -0.902 -2.215 0.741", "N 1.728 -1.431 0.808", "N 0.965 1.368 0.886", "F 1.260 1.889 -1.652", "O -1.180 2.756 -2.851", "O -2.621 2.704 -0.478", "O 1.031 -2.818 -2.326", "H 3.294 0.698 -1.641", "H -0.336 0.059 -2.116", "H -2.513 -1.149 -1.087", "H -2.491 0.212 1.478", "H -0.654 1.994 2.860", "H 0.611 -0.472 3.668", "H 0.687 -3.152 2.659", "H -0.968 -3.144 0.322", "H 2.566 -1.109 1.295", "H 1.180 2.366 0.888", "H 2.025 -2.097 0.091", "H -1.711 2.753 -2.019", "H -0.292 2.496 -2.553", "H -2.262 1.924 0.022", "H -2.392 3.474 0.064", "H 0.973 -3.459 -1.601", "H 0.691 -1.979 -1.935"], "the products' complex": ["O 0.267 2.908 -0.562", "Si 1.399 1.901 0.022", "N 0.957 1.261 1.538", "Si 1.408 -0.223 2.332", "N 2.564 -0.907 1.243", "Si 1.979 -1.029 -0.379", "N 0.394 -1.705 -0.287", "Si -0.633 -2.074 1.059", "N 0.068 -1.305 2.436", "N -2.248 -1.525 0.726", "N 1.865 0.601 -1.011", "F 2.695 2.877 0.119", "O -2.298 2.230 -0.481", "O -0.118 0.184 -3.088", "O -2.529 -0.144 -1.750", "H -0.696 2.638 -0.556", "H 0.196 1.766 1.997", "H 1.935 0.006 3.691", "H 3.096 -1.702 1.601", "H 2.894 -1.789 -1.253", "H -0.095 -1.780 -1.182", "H -0.767 -3.539 1.255", "H -0.400 -1.434 3.334", "H -2.531 -0.650 1.170", "H -0.180 0.972 -3.648", "H 2.598 0.841 -1.684", "H -2.858 2.885 -0.926", "H -2.447 1.377 -0.974", "H -2.997 -2.209 0.843", "H 0.541 0.417 -2.391", "H -1.667 -0.116 -2.226", "H -2.391 -0.733 -0.965"], "saddle 3": ["O -0.233 -1.682 2.076", "Si -0.130 -0.832 0.697", "N 1.387 -0.774 -0.088", "Si 1.455 0.027 -1.624", "N 0.428 -0.905 -2.689", "Si -1.213 -1.056 -2.244", "N -1.875 0.491 -1.957", "Si -1.001 1.530 -0.864", "N 0.649 1.566 -1.424", "N -0.994 0.668 0.659", "N -1.134 -1.810 -0.518", "F 1.105 0.418 2.710", "O 3.447 -0.592 2.237", "O -3.742 -0.149 1.130", "O 1.861 2.524 1.227", "H 0.236 -1.147 2.761", "H 2.205 -0.698 0.528", "H 2.825 0.160 -2.138", "H 0.851 -1.743 -3.099", "H -2.025 -1.967 -3.057", "H -2.896 0.542 -1.921", "H -1.601 2.865 -0.747", "H 0.808 2.222 -2.196", "H -0.733 1.245 1.464", "H -0.747 -2.764 -0.577", "H -3.799 -0.421 2.058", "H 4.059 0.148 2.109", "H 2.583 -0.167 2.499", "H -2.820 0.180 1.025", "H -2.090 -1.927 -0.150", "H 1.558 2.291 0.328", "H 1.579 1.760 1.788"], "intermediate 2": ["O -1.944 0.502 1.642", "Si -0.912 0.772 0.349", "N -0.753 -1.311 0.375", "Si 0.298 -2.174 -0.820", "N 1.850 -1.483 -0.566", "Si 1.893 0.252 -0.655", "N 1.194 0.666 -2.205", "Si -0.420 0.061 -2.539", "N -0.310 -1.665 -2.343", "N -1.452 0.703 -1.308", "N 0.830 0.884 0.572", "F -1.143 2.474 0.476", "O 0.580 3.519 -1.728", "O 1.469 -0.569 3.026", "O -1.206 -0.967 3.880", "H -2.344 1.314 1.989", "H -0.465 -1.539 1.334", "H 0.243 -3.628 -0.604", "H 2.420 -1.920 0.162", "H 3.256 0.785 -0.498", "H 1.844 0.516 -2.983", "H -0.882 0.439 -3.884", "H -1.079 -2.220 -2.726", "H -1.906 1.575 -1.589", "H 1.091 1.836 0.843", "H -1.726 -1.628 0.302", "H -0.040 3.389 -0.991", "H 0.851 2.604 -1.969", "H 1.285 -0.073 2.195", "H 0.576 -0.766 3.383", "H -1.540 -1.871 3.776", "H -1.560 -0.476 3.104"]}, "run_times": ["search by a learned potential (OrbMol-v2) plus a model of solvation (32 atoms): 845 s on 32 vCPUs (AMD EPYC).", "convergence of saddles, with the descents to their ends, by B3LYP-D4 in C-PCM water, in PySCF, 4 runs (32 atoms): 1,034 to 1,335 s each on 16 vCPUs (AMD EPYC, Intel Xeon).", "relaxation of the lowest candidates by B3LYP-D4 in C-PCM water, in PySCF, 4 runs (32 atoms): 601 to 786 s each on 16 vCPUs (AMD EPYC).", "vibrations by B3LYP-D4 in C-PCM water, in PySCF, 7 runs (32 atoms): 1,064 to 1,678 s each on 32 vCPUs (AMD EPYC, Intel Xeon).", "def2-TZVPD single points in PySCF, in four functionals in SMD water, and in ωB97M-V also in C-PCM and a vacuum, 8 runs (32 atoms): 876 to 1,086 s each on 8 vCPUs (AMD EPYC, Intel Xeon).", "search by a learned potential (OrbMol-v2) plus a model of solvation, 5 runs (11 to 23 atoms): 125 to 409 s each on 16 vCPUs (AMD EPYC).", "relaxation of the lowest candidates by B3LYP-D4 in C-PCM water, in PySCF, 3 runs (21 to 23 atoms): 229 to 390 s each on 8 vCPUs (AMD EPYC, Intel Xeon).", "vibrations by B3LYP-D4 in C-PCM water, in PySCF, 3 runs (21 to 23 atoms): 511 to 617 s each on 16 vCPUs (AMD EPYC, Intel Xeon).", "def2-TZVPD single points in PySCF, in four functionals in SMD water, and in ωB97M-V also in C-PCM and a vacuum, 6 runs (2 to 23 atoms): 11 to 874 s each on 4 vCPUs (AMD EPYC, Intel Xeon).", "relaxation of the lowest candidates by B3LYP-D4 in C-PCM water, in PySCF, 6 runs (2 to 11 atoms): 12 to 117 s each on 4 vCPUs (AMD EPYC, Intel Xeon).", "vibrations by B3LYP-D4 in C-PCM water, in PySCF, 3 runs (2 to 11 atoms): 7 to 113 s each on 4 vCPUs (AMD EPYC, Intel Xeon).", "search by a learned potential (OrbMol-v2) plus a model of solvation (2 atoms): 11 s on 4 vCPUs (AMD EPYC)."]}